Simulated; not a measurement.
{"series": "H that leaves one passivated site, to end in a nearby bond (at H111, a dangling bond on Si, backed by two Si and one O) in a stack of SiO₂ on Si(001) (model 3), by the charge", "what_changes": "the charge", "about": "These values are gathered from the members' own records, and the series may have further members that aren't given here. A pair of members is compared in the methods that have both. The methods disagree on it if two put it in opposite orders, each by more than any stated margin, and it's otherwise too close to tell if one is within that margin. Signs are counted likewise. A percentage is null where the mean size is within the margin. Agreement between methods doesn't show that they're right.", "quantities": [{"quantity": "the top's height over the separated reactants, with the site neutral, any molecule in the gas and any carrier at the band edge of Si, in eV", "methods_and_checks": [{"for": ["−1", "+1"], "about": "Plane-wave PAW DFT, with waves that fade out about a cutoff of 510 eV and end at 561, the one k-point (¼, ¼, ¼) and 0.01 eV of Gaussian smearing. A learned potential proposed each route, and r²SCAN and HSE06 each relaxed its ends and its elastic band, unless a member's note says otherwise. The other hybrids are single points on HSE06's path, and the other functionals on r²SCAN's. Each member has its own lowest route, so the partner atoms can differ, as well as what the series changes. A route has a start and an end. Each is this route's own local minimum, with the reactants or the products side by side, and their lowest form can lie well under it. Against 10 measured activation energies of H₂'s reaction with dangling bonds and of the H's loss, with zero-point terms, HSE06 was 0.35 eV off on average (16% of their size). That missed our marks, but beat predicting no change between like cases. The others' mean misses were: HISS 0.36 eV (17%), r²SCAN 0.39 eV (18%). At the Si and Ge of a channel, its barriers counted from H₂ in the gas were on average 0.33 eV too low (21%), and its energies to free an H atom 0.48 eV too high (18%). Some of the measured barriers count from H₂ dissolved in the oxide, which could move that first error by 0.1 eV (6%) either way. Those are all in Si, SiGe, SiC or SiO₂, and no other material's, passivant's or step's energy was checked. For SiO₂ on Si(001) (model 3), the HSE06 barrier for holes from Si into amorphous SiO₂, as a mean over its interfaces, is 0.69 eV (15%) under the median of 4 laboratories' measurements. For SiO₂ on Si(001) (model 3), the HSE06 barrier for electrons from the valence edge of Si into amorphous SiO₂, as a mean over its interfaces, is 0.55 eV (13%) under the median of 2 laboratories' measurements. On SiO₂ on Si(001) (model 3): The disorder of so small a cell leaves a built-in field of about 0.5 V/nm in the film, in HSE06, which shifts its levels with depth."}, {"for": ["no added charge"], "about": "Plane-wave PAW DFT, with waves that fade out about a cutoff of 510 eV and end at 561, the one k-point (¼, ¼, ¼) and 0.01 eV of Gaussian smearing. A learned potential proposed each route, and r²SCAN and HSE06 each relaxed its ends and its elastic band, unless a member's note says otherwise. The other hybrids are single points on HSE06's path, and the other functionals on r²SCAN's. Each member has its own lowest route, so the partner atoms can differ, as well as what the series changes. A route has a start and an end. Each is this route's own local minimum, with the reactants or the products side by side, and their lowest form can lie well under it. Against 10 measured activation energies of H₂'s reaction with dangling bonds and of the H's loss, with zero-point terms, HSE06 was 0.35 eV off on average (16% of their size). That missed our marks, but beat predicting no change between like cases. The others' mean misses were: HISS 0.36 eV (17%), r²SCAN 0.39 eV (18%). At the Si and Ge of a channel, its barriers counted from H₂ in the gas were on average 0.33 eV too low (21%), and its energies to free an H atom 0.48 eV too high (18%). Some of the measured barriers count from H₂ dissolved in the oxide, which could move that first error by 0.1 eV (6%) either way. Those are all in Si, SiGe, SiC or SiO₂, and no other material's, passivant's or step's energy was checked. On SiO₂ on Si(001) (model 3): The disorder of so small a cell leaves a built-in field of about 0.5 V/nm in the film, in HSE06, which shifts its levels with depth."}], "members": [{"member": "−1", "note": "It breaks Si1–H209 and Si6–Si9. It forms Si6–H209 and Si9–H209. In HSE06 the path passes a well of at least 1.72 eV, which may come from a detour of the band, and only one of its tops was climbed. In r²SCAN the path passes a well of at least 1.55 eV, which may come from a detour of the band, and only one of its tops was climbed. In r²SCAN another route's end, with the products placed otherwise, lies 0.06 eV under this one's, so the barrier from there is that much higher.", "HSE06": 3.17, "HISS": 3.48, "r²SCAN": 3.11}, {"member": "no added charge", "note": "It breaks Si1–H209 and Si4–Si10. It forms Si4–H209 and Si10–H209.", "HSE06": 2.95, "HISS": 3.25, "r²SCAN": 2.87, "RPBE": 2.66}, {"member": "+1", "note": "It breaks Si1–H209 and Si4–Si10. It forms Si4–H209 and Si10–H209.", "HSE06": 2.34, "HISS": 2.36, "r²SCAN": 2.46}], "agreement": {"margin": 0.05, "all methods": {"on_each_member's_sign": {"agree": 3, "disagree": 0}, "on_each_pair's_order": {"agree": 3, "disagree": 0}}, "HISS against HSE06": {"on_each_member's_sign": {"agree": 3, "disagree": 0}, "on_each_pair's_order": {"agree": 3, "disagree": 0}, "mean_difference": 0.21, "mean_absolute_difference_as_percent_of_the_mean_size": 7.4, "mean_absolute_difference_in_changes_between_members_as_percent_of_their_mean_size": 34.9}, "r²SCAN against HSE06": {"on_each_member's_sign": {"agree": 3, "disagree": 0}, "on_each_pair's_order": {"agree": 3, "disagree": 0}, "mean_difference": -0.00667, "mean_absolute_difference_as_percent_of_the_mean_size": 3.1, "mean_absolute_difference_in_changes_between_members_as_percent_of_their_mean_size": 24.1}}}, {"quantity": "the reverse barrier, in eV", "methods_and_checks": [{"for": ["no added charge"], "about": "Plane-wave PAW DFT, with waves that fade out about a cutoff of 510 eV and end at 561, the one k-point (¼, ¼, ¼) and 0.01 eV of Gaussian smearing. A learned potential proposed each route, and r²SCAN and HSE06 each relaxed its ends and its elastic band, unless a member's note says otherwise. The other hybrids are single points on HSE06's path, and the other functionals on r²SCAN's. Each member has its own lowest route, so the partner atoms can differ, as well as what the series changes. A route has a start and an end. Each is this route's own local minimum, with the reactants or the products side by side, and their lowest form can lie well under it. Against 10 measured activation energies of H₂'s reaction with dangling bonds and of the H's loss, with zero-point terms, HSE06 was 0.35 eV off on average (16% of their size). That missed our marks, but beat predicting no change between like cases. The others' mean misses were: HISS 0.36 eV (17%), r²SCAN 0.39 eV (18%). At the Si and Ge of a channel, its barriers counted from H₂ in the gas were on average 0.33 eV too low (21%), and its energies to free an H atom 0.48 eV too high (18%). Some of the measured barriers count from H₂ dissolved in the oxide, which could move that first error by 0.1 eV (6%) either way. Those are all in Si, SiGe, SiC or SiO₂, and no other material's, passivant's or step's energy was checked. On SiO₂ on Si(001) (model 3): The disorder of so small a cell leaves a built-in field of about 0.5 V/nm in the film, in HSE06, which shifts its levels with depth."}, {"for": ["+1"], "about": "Plane-wave PAW DFT, with waves that fade out about a cutoff of 510 eV and end at 561, the one k-point (¼, ¼, ¼) and 0.01 eV of Gaussian smearing. A learned potential proposed each route, and r²SCAN and HSE06 each relaxed its ends and its elastic band, unless a member's note says otherwise. The other hybrids are single points on HSE06's path, and the other functionals on r²SCAN's. Each member has its own lowest route, so the partner atoms can differ, as well as what the series changes. A route has a start and an end. Each is this route's own local minimum, with the reactants or the products side by side, and their lowest form can lie well under it. Against 10 measured activation energies of H₂'s reaction with dangling bonds and of the H's loss, with zero-point terms, HSE06 was 0.35 eV off on average (16% of their size). That missed our marks, but beat predicting no change between like cases. The others' mean misses were: HISS 0.36 eV (17%), r²SCAN 0.39 eV (18%). At the Si and Ge of a channel, its barriers counted from H₂ in the gas were on average 0.33 eV too low (21%), and its energies to free an H atom 0.48 eV too high (18%). Some of the measured barriers count from H₂ dissolved in the oxide, which could move that first error by 0.1 eV (6%) either way. Those are all in Si, SiGe, SiC or SiO₂, and no other material's, passivant's or step's energy was checked. For SiO₂ on Si(001) (model 3), the HSE06 barrier for holes from Si into amorphous SiO₂, as a mean over its interfaces, is 0.69 eV (15%) under the median of 4 laboratories' measurements. For SiO₂ on Si(001) (model 3), the HSE06 barrier for electrons from the valence edge of Si into amorphous SiO₂, as a mean over its interfaces, is 0.55 eV (13%) under the median of 2 laboratories' measurements. On SiO₂ on Si(001) (model 3): The disorder of so small a cell leaves a built-in field of about 0.5 V/nm in the film, in HSE06, which shifts its levels with depth."}], "members": [{"member": "no added charge", "note": "It breaks Si1–H209 and Si4–Si10. It forms Si4–H209 and Si10–H209.", "HSE06": 0.74, "HISS": 0.82, "r²SCAN": 0.74, "RPBE": 0.67}, {"member": "+1", "note": "It breaks Si1–H209 and Si4–Si10. It forms Si4–H209 and Si10–H209.", "HSE06": 0.73, "HISS": 0.86, "r²SCAN": 0.71}], "agreement": {"margin": 0.05, "all methods": {"on_each_member's_sign": {"agree": 2, "disagree": 0}, "on_each_pair's_order": {"agree": 0, "disagree": 0, "too_close_to_tell": 1}}, "HISS against HSE06": {"on_each_member's_sign": {"agree": 2, "disagree": 0}, "on_each_pair's_order": {"agree": 0, "disagree": 0, "too_close_to_tell": 1}, "mean_difference": 0.105, "mean_absolute_difference_as_percent_of_the_mean_size": 14.3, "mean_absolute_difference_in_changes_between_members_as_percent_of_their_mean_size": null}, "r²SCAN against HSE06": {"on_each_member's_sign": {"agree": 2, "disagree": 0}, "on_each_pair's_order": {"agree": 0, "disagree": 0, "too_close_to_tell": 1}, "mean_difference": -0.01, "mean_absolute_difference_as_percent_of_the_mean_size": 1.4, "mean_absolute_difference_in_changes_between_members_as_percent_of_their_mean_size": null}}}]}